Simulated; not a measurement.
{"formula": "Cs2MnTe2", "space_group": "Ibam", "property": "effective masses", "method": {"name": "r²SCAN+rVV10 without spin–orbit coupling or phonons, as the bare bands' conductivity masses, averaged over each edge's carriers at 300 K", "program": "The DFT code and BoltzTraP2 26.3.1", "known_error": "We have no test on magnets or on bands as narrow as its holes', whose masses depend strongly on the functional, and whose real carriers often hop as small polarons."}, "notes": ["A carrier's mass is the harmonic mean over directions.", "The distance to the next band is the least at one k-point, among the states within 0.1 eV of the edge.", "Spin–orbit coupling on its heavy atoms can change the masses markedly.", "The moments are held in their order, which a real crystal may have lost at 300 K. Another order, even of nearly the same energy, can halve or double a heavy mass.", "Values are capped at 50 mₑ. A heavier mass is only rough, and the interpolation's noise can make it far too light.", "Coordinates of k are in the reciprocal axes of the conventional cell.", "The remaining notes are on the crystal's structure and ground state.", "Without a U, the gap in r²SCAN+rVV10 of a compound with moments on an open d shell can be several times too narrow.", "With spin–orbit coupling a gap in r²SCAN+rVV10 is usually too narrow, so it needn't be nearer the real one than the gap without.", "r²SCAN+rVV10 can choose the wrong magnetic order, or give one to a crystal that really has none."], "caution": "Some of these results are doubtful; see the notes after them.", "structure": {"cell": {"a": 7.918, "b": 15.237, "c": 7.089}, "sites": [["Cs", "8j", 0.1684, 0.3541, 0], ["Mn", "4a", 0, 0, 0.25], ["Te", "8j", 0.1826, 0.1002, 0]], "relaxed_in": "r²SCAN+rVV10", "starting_structure": "a measured one from the Crystallography Open Database"}, "values": {"electron_mass_mₑ": 1.1, "electron_masses_by_direction_mₑ": {"along c": 0.73, "along b": 1.4, "along a": 1.8}, "electron_density_of_states_mass_mₑ": 1.1, "effective_density_of_conduction_states_at_300_K_per_cm3": 2.9e+19, "conduction_bottom_at": "zone-boundary point k = (0, 1, 0)", "distance_to_the_next_conduction_band_of_its_spin_eV": 0.1, "hole_mass_mₑ": 4.4, "hole_masses_by_direction_mₑ": {"along c": 2.9, "along a": 3.0, "along b": "over 50"}, "hole_density_of_states_mass_mₑ": 6.5, "effective_density_of_valence_states_at_300_K_per_cm3": 4.2e+20, "valence_top_at": "zone-boundary point k = (0, 0.5, 0.5)", "distance_to_the_next_valence_band_of_its_spin_eV": 0.05}, "ground_state": {"method": "r²SCAN+rVV10", "program": "dft", "energy_above_hull_meV_per_atom": 0, "magnetic_order": "antiferromagnetic"}, "notes_on_the_results": {"notes": ["Holes, whose edge lies at the zone-boundary point k = (0, 0.5, 0.5): 2.88 mₑ along c, 3.04 along a and 220 along b, with a harmonic mean of 4.41. Their density-of-states mass, with all bands and valleys, is 6.54 mₑ. At the edge's own wavevector, the next band of its spin lies 0.13 eV lower. Among the states within 0.1 eV of the edge, that vertical distance falls to about 0.05 eV.", "HSE06 puts the conduction bottom at Γ, so the electrons' masses may differ from these."]}, "run_times": {"this_property": ["r²SCAN+rVV10 single point with band energies, 5 runs (10 atoms, 96 k-points, spin-polarised): from 23 s (bands at 30 k-points) to 2.2 min (bands at 320 k-points) on 16 vCPUs, summing to 5.3 min.", "BoltzTraP2, band interpolation and Boltzmann transport (10 atoms, 20 bands, 299 irreducible k-points): 6 s on 4 vCPUs (AMD EPYC).", "Together these used 85 vCPU-minutes."]}}